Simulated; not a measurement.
{"formula": "La4RhPd2", "space_group": "Cm", "property": "relaxed structure and formation energy", "method": {"name": "r²SCAN", "program": "dft", "known_error": "On alloys and other crystals with few anions or none in our tests, it missed measured formation enthalpies by 0.05 eV per atom and volumes by 1.5% on average. Its competing phases and elements may have used any of our builds. Put on one zero, their energies agreed within 0.13 meV per atom in nine of ten, but about one magnetic run in fifty ended in another state."}, "notes": ["A learned potential took the relaxation's first steps, and DFT finished it. No distortion of lower symmetry was looked for, except any that an order of spins or orbitals brings, so the crystal may be unstable against one.", "The hull is built from a list of measured and predicted phases of these elements, in the same method. Most of those were relaxed by a learned potential and then loosely by DFT, which in a few left the potential's cell as it was.", "In our tests the cohesive energies of 22 transition metals missed by 0.4 eV per atom on average, and a compound carries its elements' errors in proportion.", "The states at the Fermi level are averaged over about 0.1 eV.", "A label such as La1 counts that element's sites, in the structure's order.", "The formation energy is relative to double hcp La, fcc Rh and fcc Pd (ferromagnetic in r²SCAN, unlike the real metal; the moments lower that metal by about 10 meV per Pd atom).", "Our list of phases has no other structure of this formula, so none was compared."], "structure": {"cell": {"a": 11.631, "b": 9.256, "c": 7.755, "beta": 109.83}, "sites": [["La", "2a", 0, 0, 0], ["La", "2a", 0.0068, 0, 0.5106], ["La", "2a", 0.498, 0, 1.0028], ["La", "2a", 0.508, 0, 0.5107], ["La", "4b", 0.2372, 0.243, 0.8764], ["La", "4b", 0.2442, 0.2329, 0.3728], ["Rh", "2a", 0.2705, 0, 0.6406], ["Rh", "2a", 0.2751, 0, 0.1412], ["Pd", "2a", 0.7799, 0, 0.6295], ["Pd", "2a", 0.7767, 0, 0.1585], ["Pd", "4b", 0.4611, 0.2486, 0.7348]], "relaxed_in": "r²SCAN", "before_relaxation": {"source": "a calculated one from the Alexandria database", "space_group": "Cm", "cell": {"a": 11.729, "b": 9.256, "c": 7.768, "beta": 110.4}, "sites": [["La", "2a", 0, 0, 0], ["La", "2a", 0.0024, 0, 0.5064], ["La", "2a", 0.496, 0, 0.9996], ["La", "2a", 0.501, 0, 0.5063], ["La", "4b", 0.2336, 0.2414, 0.8722], ["La", "4b", 0.2364, 0.238, 0.3688], ["Rh", "2a", 0.2675, 0, 0.6328], ["Rh", "2a", 0.2746, 0, 0.1441], ["Pd", "2a", 0.7753, 0, 0.6315], ["Pd", "2a", 0.7758, 0, 0.148], ["Pd", "4b", 0.4581, 0.2495, 0.7322]]}}, "values": {"formation_energy_eV_per_atom": -0.695, "energy_above_hull_meV_per_atom": 51, "cohesive_energy_eV_per_atom": 4.89, "band_gap_eV": 0.0, "states_at_fermi_level_per_eV_per_atom": 0.74, "unenhanced_sommerfeld_coefficient_mJ_per_K2_per_mol_of_atoms": 1.74, "density_g_per_cm3": 7.37, "volume_Å3_per_atom": 28.05, "magnetic_order": "none", "dimensions_of_bonding": 3, "is_polar": true, "nearest_neighbours_Å": {"La–Rh": 2.88, "La–Pd": 2.98}, "neighbours": {"La1 and La2": "1 Rh at 2.88 to 3.01 Å, 4 Pd at 3.04 to 3.23 Å and 8 La at 3.73 to 3.94 Å", "La3": "3 Pd (2 at 3.03 and 1 at 3.05 Å), 2 Rh at 3.12 and 3.14 Å and 8 La at 3.63 to 4.12 Å", "La4": "3 Pd (1 at 2.98 and 2 at 3.04 Å), 2 Rh at 3.21 and 3.25 Å and 6 La at 3.60 to 3.96 Å", "La5": "2 Rh at 2.98 and 3.01 Å, 4 Pd at 3.02 to 3.20 Å and 8 La at 3.63 to 4.03 Å", "La6": "2 Rh at 2.91 and 2.94 Å, 3 Pd (1 at 3.07, 1 at 3.08 and 1 at 3.11 Å) and 6 La at 3.60 to 3.94 Å", "Rh1": "7 La at 2.88 to 3.25 Å and 2 Pd at 3.11 Å", "Rh2": "7 La at 2.91 to 3.21 Å", "Pd1": "7 La at 2.98 to 3.20 Å and 2 Pd at 3.06 Å", "Pd2": "7 La at 3.05 to 3.23 Å", "Pd3": "7 La at 3.02 to 3.15 Å, 1 Pd at 3.06 Å and 1 Rh at 3.11 Å"}, "shortest_distances_of_other_pairs_Å": {"Rh–Rh": 3.86}, "lowest_mixture_of_other_formulas": [{"formula": "LaPd", "space_group": "Cmcm", "share_of_atoms": 0.571, "formation_energy_eV_per_atom": -0.844, "structure_is_from": "the Materials Project"}, {"formula": "La7Rh3", "space_group": "P6_3mc", "share_of_atoms": 0.238, "formation_energy_eV_per_atom": -0.572, "structure_is_from": "the Materials Project"}, {"formula": "La5Rh3", "space_group": "P-1", "share_of_atoms": 0.191, "formation_energy_eV_per_atom": -0.67, "structure_is_from": "Alexandria"}], "energy_above_that_mixture_meV_per_atom": 51}, "notes_on_the_results": {"notes": ["No lower state came from starting with parallel or opposed spins."]}, "run_times": {"relaxation_and_ground_state": ["The learned potential PET-MAD, first guess at the structure, which DFT may not use (14 atoms): 15 s on 4 vCPUs (AMD EPYC).", "r²SCAN single point (14 atoms, 24 k-points, spin-polarised): 3.5 min on 4 vCPUs (Intel Xeon).", "r²SCAN single point, 14 runs (14 atoms): from 13 s (105 k-points, light settings) to 75 s (105 k-points, spin-polarised, light settings) on 16 vCPUs, summing to 8.7 min.", "r²SCAN relaxation (14 atoms, 100 k-points, 7 steps): 94 s on 16 vCPUs (Intel Xeon).", "r²SCAN single point with band energies (14 atoms, 120 k-points, bands at 190 k-points): 92 s on 16 vCPUs (Intel Xeon).", "Together these used 3.4 vCPU-hours."]}}